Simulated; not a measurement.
{"title": "On HfF₄(100), one Hf atom takes 4 I in exchange for the surface's halide", "sort": "ligand exchange", "process": "A model of a step in thermal atomic layer etching. Materials and reagents are varied systematically, so this pair needn't be a known or workable etch.", "surface": "HfF₄(100). The reacting atom is one of the top Hf atoms, chosen for its low coordination. It starts with 6 F as neighbours, of which 1 F is terminal.", "notation": "Each energy is that of its equation's right side less the left, so it's negative where energy is released. What isn't in square brackets is a gas.", "series": [{"series": "On fluorides and fluorinated surfaces, a metal atom takes 4 I in exchange for the surface's halide", "what_changes": "the surface", "here": "HfF₄(100)"}, {"series": "On surfaces of HfF₄, a metal atom takes 4 I in exchange for the surface's halide", "what_changes": "the face or the site", "here": "HfF₄(100)"}, {"series": "On HfF₄(100), one Hf atom takes 4 of an anionic ligand in exchange for the surface's halide", "what_changes": "the ligand", "here": "I"}, {"series": "On HfF₄(100), one Hf atom takes one I after another", "what_changes": "their number", "here": 4}, {"series": "On fluorides and fluorinated surfaces, a metal atom takes as many I as its valence", "what_changes": "the surface", "here": "HfF₄(100)"}], "method": {"slab": "The slab was cut from the crystal, at r²SCAN+rVV10's lattice, as a stoichiometric and nonpolar one whose ending the learned potential PET-MAD chose. Both its sides were relaxed in r²SCAN+rVV10 before its lowest atoms were held. For this record DFT relaxed all but the 54 held atoms of the slab's 160 (Hf₃₂F₁₂₈), in a periodic cell of 12.51 by 12.51 Å at 104° (1.52 nm²) that is 32.5 Å high.", "dft": "Plane-wave PAW DFT in our DFT code, with a cutoff of 570 eV (around which the plane waves fade out), the Γ point alone, Gaussian smearing of 0.02 eV and a dipole correction. Each gas is one molecule in a box, at the same cutoff. Structures were converged on r²SCAN+rVV10's own forces, to 0.03 eV/Å unless a doubt says otherwise, by our optimiser, in which a learned potential only chooses the next point. Each energy is then a single point with a search for lower electronic states, magnetic ones included. The values in HSE06-D3(BJ), rev-vdW-DF2, RPBE and ωB97M-V are such single points on r²SCAN+rVV10's structures, and not those methods' own minima or saddles. RPBE has no dispersion term, so can put a state that dispersion binds, as it does a large adsorbed molecule, far too high.", "search": "Each changed surface was searched with the potential PET-MAD-S 1.6, learned from r²SCAN without spin, with D3(BJ) added, in 432 to 624 relaxations from random starts, short hot dynamics, ligands placed anew and hops of anions. Only forms in which every ligand is whole and bonded to the reacting atom, and no other metal atom has moved by over 1.6 Å, were counted. Those counts include a deeper search, from new starts and with more moves of anions, for the surface with 3 I on its Hf atom and 3 F fewer, the surface with 4 I on its Hf atom and 4 F fewer and the surface without its Hf atom and 4 F. The vacancy was also searched without the limit on moves, which gained 0.1 eV at most. Molecules' shapes and spins were searched with the learned potential OrbMol-v2. DFT relaxed the lowest one or few of each, and its own lowest is given. A lower form may exist.", "crystal": "The bulk crystal is HfF₄ in the space group C2/c, relaxed in r²SCAN+rVV10, with a 3×3×4 mesh of k-points."}, "known_errors": ["This sort missed our check against the temperatures at which chlorosilanes and TiCl₄ begin to etch fluoride powders, which tests only an order. Over 17 cases, the energy of an atom's whole removal from one flat face in r²SCAN+rVV10 put 28 of 38 like pairs (74%) in the measured order, where the mark was 75% and chance gives 50%. Those cases rest on seven slabs, and no other ligand or sort of surface was tested.", "A search with twice the effort and another seed led DFT to a form of one of the changed surfaces over 0.1 eV lower in 11 of 46 repeated cases (by up to 1.33 eV). Those repeats were made without any deeper search. On halides, slabs with 1.5 to 2.1 times the atoms changed 12 cases' energies by 0.076 eV on average (2.1% of their mean size), and by at most 0.22. VASP, on the same structures and where it found the same total moments, changed 26 cases' energies by 0.035 eV on average (1.3% of their mean size), and by at most 0.18. A finer k-mesh changed 24 cases' energies by 0.007 eV on average (0.2% of their mean size), and by at most 0.08.", "With two or more ligands on the atom, one search alone can miss a far lower form. ", "Molecules and crystals passed our check of the changes between like cases, against measured or tabulated enthalpies, which include the vibrations that these energies lack. r²SCAN+rVV10's mean errors, with their shares of the enthalpies' mean size, were 0.17 eV (5%) for 19 sublimations of halides, 0.10 eV (9%) for 13 gaseous dimers and adducts, 0.31 eV (33%) for 9 gas reactions that each exchange two to four F for Cl (half of it from InF₃ alone) and 0.33 eV (35%) for 4 reactions that form gaseous acetylacetonates. In the first two groups its values mostly lie above the enthalpies. On r²SCAN+rVV10's structures the four shares were 4, 8, 50 and 52% in HSE06-D3(BJ); 11, 10, 39 and 46% in rev-vdW-DF2; 43, 42, 41 and 53% in RPBE; 4, 5, 35 and 24% in ωB97M-V.", "Energies are electronic ones, extrapolated to no smearing, with no zero-point, thermal or entropy terms and no spin–orbit coupling. They hold for this slab and coverage, and the slab's size wasn't varied for this case.", "These are differences between minima. No barrier was calculated, nor any decomposition of the ligands, and each gas is the one written molecule, though some would condense or form larger ones."], "values": [{"quantity": "energy to take up the last ligand from its acid", "definition": "[the surface with 3 I on its Hf atom and 3 F fewer] + HI → [the surface with 4 I on its Hf atom and 4 F fewer] + HF", "eV": {"r²SCAN+rVV10": 1.26, "HSE06-D3(BJ)": 0.89, "rev-vdW-DF2": 0.92, "RPBE": 0.53, "ωB97M-V": 1.3}, "agreement": "The 4 methods with dispersion agree on the sign, and span 0.41 eV, or 33% of r²SCAN+rVV10's value. RPBE, without dispersion, has the same sign as r²SCAN+rVV10."}, {"quantity": "energy for the atom to leave with its ligands", "definition": "[the surface with 4 I on its Hf atom and 4 F fewer] → [the surface without its Hf atom and 4 F] + HfI₄", "eV": {"r²SCAN+rVV10": 1.84, "HSE06-D3(BJ)": 1.91, "rev-vdW-DF2": 1.19, "RPBE": -1.13, "ωB97M-V": 2.03}, "agreement": "The 4 methods with dispersion agree on the sign, and span 0.84 eV, or 46% of r²SCAN+rVV10's value. RPBE, without dispersion, has the opposite sign to r²SCAN+rVV10."}, {"quantity": "energy for the atom to leave as its plain halide", "definition": "[the starting surface] → [the surface without its Hf atom and 4 F] + HfF₄", "eV": {"r²SCAN+rVV10": 3.65, "HSE06-D3(BJ)": 3.23, "rev-vdW-DF2": 2.69, "RPBE": 0.81, "ωB97M-V": 3.69}, "agreement": "The 4 methods with dispersion agree on the sign, and span 1.00 eV, or 27% of r²SCAN+rVV10's value. RPBE, without dispersion, has the same sign as r²SCAN+rVV10."}, {"quantity": "energy of the whole removal from this site", "definition": "[the starting surface] + 4 HI → [the surface without its Hf atom and 4 F] + HfI₄ + 4 HF", "eV": {"r²SCAN+rVV10": 4.95, "HSE06-D3(BJ)": 4.05, "rev-vdW-DF2": 4.12, "RPBE": 2.28, "ωB97M-V": 5.05}, "agreement": "The 4 methods with dispersion agree on the sign, and span 1.00 eV, or 20% of r²SCAN+rVV10's value. RPBE, without dispersion, has the same sign as r²SCAN+rVV10."}, {"quantity": "energy of the whole removal from the bulk crystal", "definition": "[one Hf atom's share of the bulk crystal] + 4 HI → HfI₄ + 4 HF", "eV": {"r²SCAN+rVV10": 4.03, "HSE06-D3(BJ)": 3.21, "rev-vdW-DF2": 3.41, "RPBE": 1.96, "ωB97M-V": 4.13}, "agreement": "The 4 methods with dispersion agree on the sign, and span 0.92 eV, or 23% of r²SCAN+rVV10's value. RPBE, without dispersion, has the same sign as r²SCAN+rVV10."}, {"quantity": "energy to take up the last ligand from another reagent", "definition": "[the surface with 3 I on its Hf atom and 3 F fewer] + SiI₄ → [the surface with 4 I on its Hf atom and 4 F fewer] + SiFI₃", "eV": {"r²SCAN+rVV10": 0.69, "HSE06-D3(BJ)": 0.52, "rev-vdW-DF2": 0.42, "RPBE": 0.04, "ωB97M-V": 0.73}, "agreement": "The 4 methods with dispersion agree on the sign, and span 0.31 eV, or 45% of r²SCAN+rVV10's value. RPBE, without dispersion, has the same sign as r²SCAN+rVV10."}, {"quantity": "energy of the whole removal from this site by that reagent", "definition": "[the starting surface] + 4 SiI₄ → [the surface without its Hf atom and 4 F] + HfI₄ + 4 SiFI₃", "eV": {"r²SCAN+rVV10": 2.67, "HSE06-D3(BJ)": 2.56, "rev-vdW-DF2": 2.12, "RPBE": 0.35, "ωB97M-V": 2.75}, "agreement": "The 4 methods with dispersion agree on the sign, and span 0.63 eV, or 24% of r²SCAN+rVV10's value. RPBE, without dispersion, has the same sign as r²SCAN+rVV10."}], "notes": ["In the search for the surface with 3 I on its Hf atom and 3 F fewer, the learned potential met a form 0.71 eV below its own lowest, in which a ligand broke up or bonded to another atom than a metal's, and which DFT didn't calculate. That potential is unreliable where electrons pass to such a metal: it put a hydride on ZrF₄ 2.2 eV lower with its H moved to an F, which in r²SCAN+rVV10 is 2.7 eV higher.", "With 3 I, a form with a ligand on a neighbouring atom may lie lower.", "With 3 I, a ligand is mainly bonded to a neighbouring Hf atom.", "In the search for the surface with 4 I on its Hf atom and 4 F fewer, the learned potential met a form 0.89 eV below its own lowest, in which a ligand broke up or bonded to another atom than a metal's, and which DFT didn't calculate. That potential is unreliable where electrons pass to such a metal: it put a hydride on ZrF₄ 2.2 eV lower with its H moved to an F, which in r²SCAN+rVV10 is 2.7 eV higher.", "With 4 I, a form with a ligand on a neighbouring atom may lie lower.", "With 4 I, 1 I lies under the surface, and no way there was calculated. So that state's energy isn't that of binding on top."], "states": {"about": "All of these are r²SCAN+rVV10's, unless a key names another method. An atom's number is its place in the cell, and a bonded neighbour is any atom within about 1.3 times the sum of the covalent radii. A slab's gap and edges are those of the whole thin slab at its k-points, surface states and underside included, so they aren't the material's own. Where a molecule has no bound empty level, its LUMO is a state of its box. The dipole is the whole cell's, and is positive where its positive end is on top. Numbers differ from state to state. Positions are those of the reacting atom, its ligands and their bonded neighbours, or of the atoms around a vacancy, with the vacuum along +z.", "each": [{"state": "the starting surface", "formula": "Hf₃₂F₁₂₈", "bonded_neighbours_Å": {"Hf30": "F148 1.87, F128 2.01, F134 2.02, F117 2.02, F139 2.04, F109 2.11"}, "bonds_that_tie_it_to_the_surface_Å": {"Hf30": [2.01, 2.02, 2.02, 2.04, 2.11]}, "bader_charges_e": {"Hf30": 2.91}, "gap_eV": {"r²SCAN+rVV10": 6.05, "HSE06-D3(BJ)": 7.61}, "band_edges_from_the_vacuum_eV": {"r²SCAN+rVV10": {"highest_filled": -10.83, "lowest_empty": -4.78}, "HSE06-D3(BJ)": {"highest_filled": -11.99, "lowest_empty": -4.38}}, "dipole_e_Å": 0.0, "positions_Å": "Hf30 4.20 6.51 17.83; F109 5.38 6.00 16.17; F117 4.10 4.52 18.15; F128 5.95 7.34 18.35; F134 3.69 8.34 17.14; F139 2.76 6.08 16.46; F148 3.32 6.80 19.46"}, {"state": "the surface with 3 I on its Hf atom and 3 F fewer", "formula": "Hf₃₂I₃F₁₂₅", "other_starts_relaxed_by_dft_lie_higher_by_eV": [0.15], "bonded_neighbours_Å": {"Hf30": "F131 2.06, F136 2.09, F116 2.13, F145 2.16, I158 2.71, I160 2.78, I159 3.34"}, "bonds_that_tie_it_to_the_surface_Å": {"Hf30": [2.06, 2.09, 2.13, 2.16]}, "ligands'_bonds_to_metal_atoms_Å": ["I: I158–Hf30 2.71", "I: I159–Hf21 2.78, I159–Hf30 3.34", "I: I160–Hf30 2.78"], "rise_from_its_starting_place_Å": 0.13, "bader_charges_e": {"Hf30": 2.55, "I158": -0.48, "I159": -0.53, "I160": -0.52, "sum over the ligands": -1.52}, "gap_eV": {"r²SCAN+rVV10": 2.73, "HSE06-D3(BJ)": 3.58}, "dipole_e_Å": 0.15}, {"state": "the surface with 4 I on its Hf atom and 4 F fewer", "formula": "Hf₃₂I₄F₁₂₄", "other_starts_relaxed_by_dft_lie_higher_by_eV": [0.14, 0.23, 0.23, 0.25, 0.35, 0.37], "bonded_neighbours_Å": {"Hf30": "F130 2.09, F135 2.19, I157 2.68, I160 2.71, I158 2.72, I159 3.12"}, "bonds_that_tie_it_to_the_surface_Å": {"Hf30": [2.09, 2.19]}, "ligands'_bonds_to_metal_atoms_Å": ["I: I157–Hf30 2.68", "I: I158–Hf30 2.72", "I: I159–Hf22 3.43, I159–Hf30 3.12, I159–Hf31 3.19", "I: I160–Hf30 2.71"], "rise_from_its_starting_place_Å": 1.53, "bader_charges_e": {"Hf30": 2.27, "I157": -0.46, "I158": -0.51, "I159": -0.56, "I160": -0.48, "sum over the ligands": -2.01}, "gap_eV": {"r²SCAN+rVV10": 2.34, "HSE06-D3(BJ)": 3.13}, "band_edges_from_the_vacuum_eV": {"r²SCAN+rVV10": {"highest_filled": -7.19, "lowest_empty": -4.85}, "HSE06-D3(BJ)": {"highest_filled": -7.59, "lowest_empty": -4.46}}, "dipole_e_Å": -0.1, "positions_Å": "Hf22 7.19 5.70 15.01; Hf30 4.19 7.43 19.36; Hf31 1.46 5.26 15.08; F130 3.48 8.86 18.01; F135 5.88 8.44 18.42; I157 4.52 9.10 21.43; I158 5.86 5.38 19.97; I159 4.14 6.30 16.46; I160 1.64 6.65 19.84"}, {"state": "HI", "formula": "HI", "bonded_neighbours_Å": {"H1": "I2 1.61"}, "bader_charges_e": {"H1": -0.06, "I2": 0.06}}, {"state": "HF", "formula": "HF", "bonded_neighbours_Å": {"H1": "F2 0.92"}, "bader_charges_e": {"H1": 0.72, "F2": -0.72}}, {"state": "the surface without its Hf atom and 4 F", "formula": "Hf₃₁F₁₂₄", "other_starts_relaxed_by_dft_lie_higher_by_eV": [0.05, 0.13, 0.31], "bonded_neighbours_Å": {"F136": "Hf30 1.91", "F115": "Hf24 1.88", "Hf21": "F126 1.88, F138 1.89, F108 2.01, F109 2.11, F125 2.13, F112 2.14", "Hf24": "F115 1.88, F140 1.89, F141 2.03, F116 2.07, F121 2.11, F130 2.13", "Hf29": "F143 1.86, F129 2.03, F123 2.05, F128 2.06, F127 2.06, F137 2.08", "Hf22": "F52 2.02, F50 2.03, F112 2.04, F53 2.04, F45 2.08, F118 2.08, F111 2.09", "F126": "Hf21 1.88", "Hf25": "F139 1.88, F131 1.91, F122 2.13, F141 2.14, F117 2.15, F114 2.16, F108 2.20"}, "gap_eV": {"r²SCAN+rVV10": 5.8, "HSE06-D3(BJ)": 7.39}, "dipole_e_Å": -0.1, "positions_Å": "Hf21 -1.84 -3.47 17.81; Hf22 -2.16 -6.42 15.01; Hf24 2.93 2.53 17.92; Hf25 -0.41 0.39 17.89; Hf29 2.57 10.26 16.90; F115 2.97 4.06 19.01; F126 -1.27 -4.56 19.22; F136 2.88 6.15 16.21"}, {"state": "HfI₄", "formula": "HfI₄", "bonded_neighbours_Å": {"Hf1": "I3 2.66, I4 2.66, I2 2.66, I5 2.66"}, "bader_charges_e": {"Hf1": 2.0, "I2": -0.5, "I3": -0.5, "I4": -0.5, "I5": -0.5}, "homo_lumo_gap_eV": {"r²SCAN+rVV10": 3.94, "HSE06-D3(BJ)": 4.58}, "positions_Å": "Hf1 8.46 7.67 7.66; I2 9.87 6.03 6.10; I3 6.13 6.53 8.25; I4 9.81 8.14 9.90; I5 8.03 9.96 6.37"}, {"state": "HfF₄", "formula": "HfF₄", "bonded_neighbours_Å": {"Hf1": "F5 1.89, F2 1.89, F4 1.89, F3 1.89"}, "bader_charges_e": {"Hf1": 2.78, "F5": -0.69}}, {"state": "SiI₄", "formula": "SiI₄", "bonded_neighbours_Å": {"Si1": "I5 2.44, I3 2.44, I2 2.44, I4 2.44"}, "bader_charges_e": {"Si1": 2.04, "I5": -0.51}}, {"state": "SiFI₃", "formula": "SiI₃F", "bonded_neighbours_Å": {"Si1": "F2 1.58, I5 2.42, I3 2.42, I4 2.42"}, "bader_charges_e": {"Si1": 2.5, "F2": -0.87, "I5": -0.54}}]}, "run_times": ["r²SCAN+rVV10 relaxation in our DFT code, with the learned potential PET-MAD choosing the steps, 18 runs (155 to 160 atoms): 59 to 376 s each on 16 vCPUs (AMD EPYC, Intel Xeon).", "r²SCAN+rVV10 single point in our DFT code, with a search for lower electronic states, 18 runs (155 to 160 atoms): 144 to 520 s each on 16 vCPUs (AMD EPYC, AMD EPYC 9755, Intel Xeon).", "search for low forms with the learned potential PET-MAD and D3(BJ), 9 runs (155 to 160 atoms): 1,286 to 5,680 s each on 16 vCPUs (AMD EPYC, Intel Xeon).", "search for low forms with the learned potential PET-MAD and D3(BJ), 3 runs (155 to 160 atoms): 2,916 to 3,122 s each on 32 vCPUs (AMD EPYC).", "rev-vdW-DF2 single point in our DFT code, with a search for lower electronic states, 5 runs (155 to 160 atoms): 68 to 144 s each on 16 vCPUs (AMD EPYC, Intel Xeon).", "RPBE single point in our DFT code, with a search for lower electronic states, 5 runs (155 to 160 atoms): 55 to 154 s each on 16 vCPUs (AMD EPYC).", "HSE06-D3(BJ) single point in our DFT code, with a search for lower electronic states, 3 runs (155 to 160 atoms): 23 to 29 s each on one H200.", "ωB97M-V single point in our DFT code, with a search for lower electronic states, 3 runs (155 to 160 atoms): 66 to 75 s each on one H200.", "HSE06-D3(BJ) single point in our DFT code, with a search for lower electronic states (160 atoms): 925 s on 16 vCPUs (AMD EPYC).", "ωB97M-V single point in our DFT code, with a search for lower electronic states (160 atoms): 4,097 s on 16 vCPUs (Intel Xeon).", "search for a molecule's low forms with the learned potential OrbMol-v2, 6 runs (2 to 5 atoms): 9 to 16 s each on 8 vCPUs (AMD EPYC, Intel Xeon).", "r²SCAN+rVV10 relaxation of a molecule in our DFT code, with the learned potential OrbMol-v2 choosing the steps, 6 runs (2 to 5 atoms): 12 to 40 s each on 16 vCPUs (AMD EPYC).", "r²SCAN+rVV10 single point of a molecule in our DFT code, with a search for lower electronic states, 6 runs (2 to 5 atoms): 32 to 85 s each on 8 vCPUs (AMD EPYC).", "rev-vdW-DF2 single point of a molecule in our DFT code, with a search for lower electronic states, 6 runs (2 to 5 atoms): 18 to 52 s each on 8 vCPUs (AMD EPYC).", "RPBE single point of a molecule in our DFT code, with a search for lower electronic states, 6 runs (2 to 5 atoms): 9 to 27 s each on 8 vCPUs (AMD EPYC).", "HSE06-D3(BJ) single point of a molecule in our DFT code, with a search for lower electronic states, 2 runs (2 atoms): 19 to 23 s each on 8 vCPUs (AMD EPYC).", "ωB97M-V single point of a molecule in our DFT code, with a search for lower electronic states, 2 runs (2 atoms): 66 to 90 s each on 8 vCPUs (AMD EPYC).", "HSE06-D3(BJ) single point in our DFT code, with a search for lower electronic states (155 atoms): 26 s on one H100.", "ωB97M-V single point in our DFT code, with a search for lower electronic states (155 atoms): 77 s on one H100.", "HSE06-D3(BJ) single point of a molecule in our DFT code, with a search for lower electronic states, 4 runs (5 atoms): 11 to 17 s each on one H200.", "ωB97M-V single point of a molecule in our DFT code, with a search for lower electronic states, 3 runs (5 atoms): 18 to 20 s each on one H200.", "ωB97M-V single point of a molecule in our DFT code, with a search for lower electronic states (5 atoms): 17 s on one H100.", "r²SCAN+rVV10 single point of the bulk crystal in our DFT code, with a search for lower electronic states (30 atoms): 32 s on 16 vCPUs (AMD EPYC).", "rev-vdW-DF2 single point of the bulk crystal in our DFT code, with a search for lower electronic states (30 atoms): 13 s on 16 vCPUs (AMD EPYC).", "RPBE single point of the bulk crystal in our DFT code, with a search for lower electronic states (30 atoms): 12 s on 16 vCPUs (AMD EPYC).", "HSE06-D3(BJ) single point of the bulk crystal in our DFT code, with a search for lower electronic states (30 atoms): 26 s on one H200.", "ωB97M-V single point of the bulk crystal in our DFT code, with a search for lower electronic states (30 atoms): 43 s on one H200."]}